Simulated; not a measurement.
{"formula": "MgNpBr6", "space_group": "C2/m", "property": "orbital make-up of the electronic states", "method": {"name": "r²SCAN+rVV10, with Löwdin's projections of the states", "program": "our DFT code", "known_error": "In our tests on 61 crystals, our DFT code and VASP agreed within 0.05 eV on a centre and 1 point on a share nine times in ten, but another choice of orbitals often changes a share by 10 to 60% of itself, and typically moves a centre by 0.1 eV, or by 0.3 for an early metal's d and 0.7 for a metal's p."}, "notes": ["Our DFT code projects the states on free atoms' orbitals, made orthogonal by Löwdin's method, and our own script averages over energy, so counts and shares are approximate.", "A shell's centre is the mean energy of the middle 80% of its filled states, over all its element's atoms, and its marks are the means around their 10% and 90% points. Its count includes its share of the bonds, so a formally empty shell has one too.", "Energies are from the valence-band top, and states are counted down to −12 eV, or −17 for Np 6d and Br 4p. A shell may have gaps between its marks, so its centre is a mean and needn't be a level. Weight in a distant band can pull a mark far out, and the centre too.", "In reality the 5f states of Np are much changed by spin–orbit coupling and by correlation, which are left out, so their figures are only a rough guide.", "The shares of the highest filled and the lowest empty state are means over any states that are degenerate with them. Those within 0.3 eV can differ, since a flatter band nearby can outweigh that state.", "The rest of the states lies in shells that aren't named, such as most elements' outer s, or in no orbital, as between the atoms. Most metals' empty p shells aren't projected on, so their neighbours' counts and shares take in part of that weight.", "The d shell of Np is wide enough to take in part of the neighbours' states, so its weight in the filled states can be too high.", "These states are calculated without spin–orbit coupling, which would split Br 4p.", "The remaining notes are on the crystal's structure and ground state.", "A partly filled 5f shell has several states in r²SCAN, and a calculation can end in one that is up to 0.1 eV per atom above the lowest, with another gap and another ranking of the magnetic orders.", "The ground state's moments on neptunium are the spins alone, without the orbital moments that spin–orbit coupling brings. The real moments on neptunium, and their order, may be quite different, or they may vanish.", "r²SCAN puts the filled 5f levels of neptunium too high and the empty ones too low, so the real gap may be much wider than r²SCAN's, as it was by 1.5 to 2 eV in our tests of three dioxides.", "r²SCAN+rVV10 can choose the wrong magnetic order, or give one to a crystal that really has none."], "values": {"filled_shells": {"Np 6d": {"electrons_per_atom": 2.2, "centre_eV": null, "lower_mark_eV": null, "upper_mark_eV": -1.4}, "Np 5f": {"electrons_per_atom": 3.9, "centre_eV": -0.64, "lower_mark_eV": -1.7, "upper_mark_eV": -0.1}, "Br 4p": {"electrons_per_atom": 5.4, "centre_eV": -1.71, "lower_mark_eV": -3.1, "upper_mark_eV": -0.5}}, "shares_within_0.3_eV_of_the_valence_band_top_percent": {"Np 5f": 60, "Br 4p": 39, "the rest": 1}, "shares_within_0.3_eV_of_the_conduction_band_bottom_percent": {"Np 5f": 82, "Br 4p": 16, "the rest": 2}, "shares_of_the_highest_filled_state_percent": {"Np 5f": 52, "Br 4p": 47, "the rest": 1}, "shares_of_the_lowest_empty_state_percent": {"Np 5f": 87, "Br 4p": 11, "the rest": 2}}, "structure": {"cell": {"a": 6.722, "b": 11.662, "c": 6.722, "beta": 108.54}, "sites": [["Mg", "2a", 0, 0, 0], ["Np", "2d", 0, 0.5, 0.5], ["Br", "4i", 0.2507, 0, 0.7518], ["Br", "8j", 0.2381, 0.161, 0.2403]], "relaxed_in": "r²SCAN+rVV10", "starting_structure": "a calculated one from the Alexandria database"}, "ground_state": {"method": "r²SCAN+rVV10", "program": "our DFT code", "energy_above_hull_meV_per_atom": 20, "magnetic_order": "antiferromagnetic"}, "notes_on_the_results": {"notes": ["Part of Np 6d lies far down, among the s bands, which pull its lower mark down to −14.0 eV, and can pull its centre too, which comes out at −4.16 eV, so neither is given as a value."]}, "run_times": {"this_property": ["Our DFT code, r²SCAN+rVV10 single point with density of states (16 atoms, 48 k-points, 432-point k-mesh for the density of states, spin-polarised): 5.8 min on 16 vCPUs (Intel Xeon)."]}}